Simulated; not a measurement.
{"formula": "Mg2ZnO3", "space_group": "P-3m1", "property": "point defect", "of": {"defect": "interstitial Zn"}, "method": {"name": "HSE06 supercell at one k-point, with the atoms held where r²SCAN left them after a search in PBEsol, and corrected for its size", "program": "VASP 6.6.1, with our DFT code for the band gap and the permittivities, and pydefect 0.10.1 for the correction", "known_error": "This sort of defect wasn't checked systematically, but donors' levels deeper than 0.1 eV were 0.3 eV from measured ones on average, and anion vacancies' 0.5 eV."}, "notes": ["Charges from +2 to 0 were calculated, in a supercell of 96 atoms whose images lie 10.4 Å apart. There, at one mean-value k-point, away from Γ, VASP relaxed six defect structures with PBEsol, and then, with r²SCAN, the best at each charge that the defect held. A relaxation stops, often at its first step in the second functional, once it is predicted to gain under 4 meV more in the first or 8 meV in the second, and that gain is counted. One that runs out of steps may have up to 50 meV left. The size correction (after Kumagai and Oba) uses a static permittivity of 12.3 to 14.2 by axis.", "Each charge's spin was chosen at a k-point that splits degenerate levels, and in PBEsol unless another came close there, so a higher one may be the true one. Only its likeliest places were calculated, so a lower one may have been missed. Only the nearest neighbours are listed, so longer bonds may be left out.", "The remaining notes are on the crystal's structure and ground state.", "The gap in r²SCAN is typically 20 to 30% too narrow, by our tests."], "caution": "Some of these results are doubtful; see the notes after them.", "values": {"host_band_gap_eV": 4.97, "stable_charges": [2, 1, 0], "further_charges_may_be_stable": true, "transition_levels": [{"charges": "+2/+1", "above_valence_band_eV": 4.2, "below_conduction_band_eV": 0.77}, {"charges": "+1/0", "above_valence_band_eV": null, "below_conduction_band_eV": null}]}, "structure": {"cell": {"a": 2.991, "c": 7.307}, "sites": [["Mg", "2d", "1/3", "2/3", 0.3341], ["Zn", "1a", 0, 0, 0], ["O", "1b", 0, 0, 0.5], ["O", "2d", "1/3", "2/3", 0.8283]], "relaxed_in": "r²SCAN", "starting_structure": "a calculated one from the Materials Project"}, "ground_state": {"method": "r²SCAN", "program": "our DFT code", "energy_above_hull_meV_per_atom": 34, "magnetic_order": "none"}, "notes_on_the_results": {"notes": ["VASP then ran HSE06 on two of the defect's structures and on the perfect cell, with the atoms held. Those are the states that were stable in r²SCAN or might become so, and the hybrid hasn't tested any other charge. The valence-band top is the perfect cell's highest level, moved by r²SCAN's step from its k-point to the true top, and the gap of 5.0 eV is HSE06's by our DFT code.", "As the Fermi level rises through the gap, the defect's charge goes from +2 to +1, then 0. (+2/+1) lies 4.20 eV above the valence-band top and 0.77 eV below the conduction-band bottom. (+1/0) isn't settled: at a charge of 0, a further electron may well be held like the one before it, but this method can't show by how much. It isn't known whether the defect can turn negative.", "Counting from the valence-band top, the study from r²SCAN's energies, in the same gap, has (+2/+1) at 3.51 eV; (+1/0) not settled. That study's energy at a charge of +1 isn't plain r²SCAN's, whose self-interaction tends to spread a carrier. The trapped electron's energy is taken from its orbital, as calculated in the same structure without that carrier. Not all of that study's levels are settled.", "At a charge of +2, it has 4 O at 1.83 to 2.02 Å. At a charge of +1, with one unpaired electron and 47% of the atoms' spin on two Zn, it has 3 O at 1.89 to 1.95 Å and 1 Zn at 2.16 Å, and one Zn atom has moved 1.0 Å away from it.", "With self-interaction taken out, the study in r²SCAN traps an electron 1.45 eV from the conduction-band bottom, at a charge of +1. Methods can differ by half an eV or more on such a carrier, even on one structure.", "HSE06 often makes so wide a gap too narrow, by a few tenths of an eV or, in the widest, by over 2 eV, so levels may lie further from one edge or both than is given, and one just inside the true gap may be missed.", "The remaining notes are on the crystal's structure and ground state.", "Learned potentials relaxed some other structures of this formula and put them higher, and DFT didn't calculate them, so one may still be lower."]}, "run_times": {"this_property": ["Our DFT code, r²SCAN single point (6 atoms, 243 k-points): 3 s on 4 vCPUs (AMD EPYC 9R45).", "Our DFT code, HSE06 single point with band energies (6 atoms, 147 k-points, bands at 3 k-points): 15 s on 16 vCPUs (AMD EPYC).", "Our DFT code, r²SCAN single point with band energies (6 atoms, 400 k-points, bands at 4 k-points): 3 s on 4 vCPUs (AMD EPYC 9R45).", "Our DFT code, r²SCAN DFPT Γ-point phonons, permittivity and Born charges with their ground state (6 atoms, 243 k-points, further k-points of its own for the field's response): 12 s on 4 vCPUs (AMD EPYC 9R45).", "pydefect, finite-size charge corrections, 13 runs: 2 to 4 s each on 4 vCPUs, summing to 36 s.", "Its runs, timed or not, include those on the perfect crystal, and the semilocal search for the defect's structures."]}}